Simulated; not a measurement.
{"formula": "BaCa2Ga", "space_group": "P4/mmm", "property": "magnetic ground state among collinear orders", "method": {"name": "r²SCAN", "program": "dft", "known_error": "On metals with no moment on V to Ni or in an f shell in our tests, it told rightly whether a magnet has a net moment or is an antiferromagnet in 4 of 7, gave moments to 7 of 18 that have no magnetic order, and made weak magnets' moments several times too large. Its competing phases and elements may have used any of our builds. Put on one zero, their energies agreed within 0.13 meV per atom in nine of ten, but about one magnetic run in fifty ended in another state."}, "notes": ["The moments are spins alone, and a site's is that within a sphere whose radius is about 0.4 of its atom's shortest bond."], "caution": "Some of these results are doubtful; see the notes after them.", "values": {"magnetic_order": "antiferromagnetic", "kind_of_order_is_decided_in_this_method": true, "net_moment_μB_per_formula_unit": 0.0, "site_moments_μB": {"Ba": [0.13, -0.13]}}, "structure": {"cell": {"a": 3.792, "c": 10.407}, "sites": [["Ba", "1a", 0, 0, 0], ["Ca", "2h", 0.5, 0.5, 0.3334], ["Ga", "1b", 0, 0, 0.5]], "relaxed_in": "r²SCAN", "starting_structure": "a calculated one from the Alexandria database"}, "ground_state": {"method": "r²SCAN", "program": "dft", "energy_above_hull_meV_per_atom": 85}, "notes_on_the_results": {"notes": ["By their coarse meshes of k-points, the list's energies can be several meV off.", "Spins are parallel out to 8.48 Å, and opposed in all of the Ba–Ba pairs at 10.41 Å and in none at 10.73 Å. The spins form alternating (001) layers, 10.4 Å apart. DFT often gives a metal weak moments that the real one lacks, so this one's may not be real.", "This is the lowest state found from seven collinear starts. The list's distances and energies, per Ba, are from rougher runs with fewer k-points, on the structure relaxed from parallel spins. With the two compared states relaxed and with the full k-points, this state lies 28 meV per Ba below parallel spins. Most of the moment lies outside the spheres of the atoms that count as magnetic, so these energies aren't couplings between those atoms' spins."]}}